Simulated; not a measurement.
{"formula": "BaIrO3", "space_group": "Pm-3m", "property": "cell", "units": {"volume": "Å³ per atom", "a": "Å"}, "notes": ["A calculated cell leaves out zero-point and thermal expansion, unless its method names them.", "The starting structure is a calculated one from the Materials Project, with 5 atoms in the primitive cell.", "Each ground state has the lowest of a few collinear magnetic orders, which needn't be the real crystal's.", "A method without structure_from relaxed the crystal itself. Its time sums all of its runs on this crystal, with any search of magnetic orders. A method with structure_from starts from that ground state, whose runs its time leaves out, and so does one with relaxed_again_from, which then relaxes the crystal by its own method. Runs on elements and free atoms, which many crystals share, are mostly left out too. Machines differ, so like runs' times can differ severalfold. K-points are counted before symmetry."], "notes_on_several_methods": [{"methods": ["RPBE", "LAK", "r²SCAN", "r²SCAN+D3", "r²SCAN+D4", "r²SCAN+rVV10", "SCAN"], "note": "The ground state's runs didn't search the filling of the open d or f shell, so a state of lower energy, perhaps with a gap, may have been missed."}], "calculated": {"the local density approximation": [{"method": "LDA", "program": "our DFT code", "values": {"volume": 12.43, "a": 3.961}, "magnetic_order": "none", "vCPU_hours": 0.1, "longest_run": "Our DFT code, LDA single point (10 atoms, 216 k-points, spin-polarised, light settings): 9 s on 4 vCPUs (Intel Xeon)"}], "GGAs": [{"method": "AM05", "program": "VASP 6.6.1", "values": {"volume": 12.84, "a": 4.005}, "magnetic_order": "none"}, {"method": "BLYP", "program": "our DFT code", "values": {"volume": 14.01, "a": 4.123}, "magnetic_order": "none", "vCPU_hours": 0.2, "longest_run": "Our DFT code, BLYP single point (10 atoms, 864 k-points, spin-polarised): 47 s on 4 vCPUs (Intel Xeon)"}, {"method": "PBE", "program": "our DFT code", "values": {"volume": 13.38, "a": 4.06}, "magnetic_order": "none", "vCPU_hours": 0.17, "longest_run": "Our DFT code, PBE single point (10 atoms, 864 k-points, spin-polarised): 39 s on 4 vCPUs (Intel Xeon)"}, {"method": "PBEsol", "program": "our DFT code", "values": {"volume": 12.8, "a": 4}, "magnetic_order": "none", "vCPU_hours": 0.12, "longest_run": "Our DFT code, PBEsol relaxation (5 atoms, 9×9×9 k-mesh, spin-polarised, 5 steps): 10 s on 4 vCPUs (Intel Xeon)"}, {"method": "revPBE", "program": "our DFT code", "values": {"volume": 13.65, "a": 4.087}, "magnetic_order": "none", "vCPU_hours": 0.3, "longest_run": "Our DFT code, revPBE single point (10 atoms, 864 k-points, spin-polarised): 31 s on 4 vCPUs (Intel Xeon)"}, {"method": "RPBE", "program": "our DFT code", "values": {"volume": 13.75, "a": 4.096}, "magnetic_order": "antiferromagnetic, undecided", "vCPU_hours": 0.72, "longest_run": "Our DFT code, RPBE relaxation (10 atoms, 864 k-points, spin-polarised, 4 steps): 54 s on 16 vCPUs (Intel Xeon)"}], "GGAs with dispersion forces": [{"method": "BEEF-vdW", "program": "VASP 6.6.1", "values": {"volume": 13.59, "a": 4.08}, "magnetic_order": "none"}, {"method": "optB86b-vdW", "program": "VASP 6.6.1", "values": {"volume": 13.11, "a": 4.032}, "magnetic_order": "none"}, {"method": "optB88-vdW", "program": "VASP 6.6.1", "values": {"volume": 13.32, "a": 4.053}, "magnetic_order": "none"}, {"method": "PBE+D3", "program": "our DFT code", "values": {"volume": 13.12, "a": 4.033}, "magnetic_order": "none", "vCPU_hours": 0.12, "longest_run": "Our DFT code, PBE+D3 relaxation (5 atoms, 9×9×9 k-mesh, spin-polarised, 4 steps): 10 s on 4 vCPUs (Intel Xeon)"}, {"method": "rev-vdW-DF2", "program": "VASP 6.6.1", "values": {"volume": 13.13, "a": 4.035}, "magnetic_order": "none"}, {"method": "revPBE+D3", "program": "our DFT code", "values": {"volume": 13.15, "a": 4.036}, "magnetic_order": "none", "vCPU_hours": 0.13, "longest_run": "Our DFT code, revPBE+D3 relaxation (5 atoms, 9×9×9 k-mesh, spin-polarised, 4 steps): 10 s on 4 vCPUs (Intel Xeon)"}, {"method": "rVV10", "program": "VASP 6.6.1", "values": {"volume": 13.64, "a": 4.086}, "magnetic_order": "none"}, {"method": "vdW-DF-cx", "program": "VASP 6.6.1", "values": {"volume": 12.93, "a": 4.013}, "magnetic_order": "none"}, {"method": "vdW-DF3-opt2", "program": "VASP 6.6.1", "values": {"volume": 13.07, "a": 4.028}, "magnetic_order": "none"}], "meta-GGAs": [{"method": "LAK", "program": "VASP 6.6.1", "values": {"volume": 13.57, "a": 4.079}, "magnetic_order": "antiferromagnetic, undecided"}, {"method": "MS2", "program": "VASP 6.6.1", "values": {"volume": 12.97, "a": 4.018}, "magnetic_order": "none"}, {"method": "revTPSS", "program": "VASP 6.6.1", "values": {"volume": 13.02, "a": 4.023}, "magnetic_order": "none"}, {"method": "r²SCAN", "program": "our DFT code", "values": {"volume": 13.05, "a": 4.026}, "magnetic_order": "antiferromagnetic, undecided", "vCPU_hours": 0.69, "longest_run": "Our DFT code, r²SCAN single point with density of states (10 atoms, 144 k-points, 1,152-point k-mesh for the density of states, spin-polarised): 47 s on 16 vCPUs (Intel Xeon)"}, {"method": "r²SCAN", "program": "VASP 6.6.1", "values": {"volume": 13.06, "a": 4.027}, "magnetic_order": "antiferromagnetic, undecided"}, {"method": "r²SCAN+D3", "program": "our DFT code", "values": {"volume": 12.94, "a": 4.015}, "magnetic_order": "antiferromagnetic, undecided", "vCPU_hours": 0.52, "longest_run": "Our DFT code, r²SCAN+D3 relaxation (10 atoms, 864 k-points, spin-polarised, 4 steps): 18 s on 16 vCPUs (Intel Xeon)"}, {"method": "r²SCAN+D4", "program": "our DFT code", "values": {"volume": 12.97, "a": 4.017}, "magnetic_order": "antiferromagnetic, undecided", "vCPU_hours": 0.75, "longest_run": "Our DFT code, r²SCAN+D4 single point with band energies (10 atoms, 864 k-points, bands at 160 k-points, spin-polarised): 55 s on 16 vCPUs (Intel Xeon)"}, {"method": "r²SCAN+rVV10", "program": "our DFT code", "values": {"volume": 12.92, "a": 4.012}, "magnetic_order": "antiferromagnetic, undecided", "vCPU_hours": 0.63, "longest_run": "Our DFT code, r²SCAN+rVV10 single point (10 atoms, 864 k-points, spin-polarised): 22 s on 16 vCPUs (Intel Xeon)"}, {"method": "SCAN", "program": "VASP 6.6.1", "values": {"volume": 12.98, "a": 4.018}, "magnetic_order": "antiferromagnetic, undecided"}], "hybrid functionals": [{"method": "B3LYP", "program": "our DFT code", "values": {"volume": 13.43, "a": 4.064}, "magnetic_order": "ferrimagnetic, undecided", "vCPU_hours": 8.8, "longest_run": "Our DFT code, B3LYP relaxation (10 atoms, 128 k-points, spin-polarised, 6 steps): 9.1 min on 16 vCPUs (Intel Xeon)"}, {"method": "HSE06", "program": "our DFT code", "values": {"volume": 12.91, "a": 4.012}, "magnetic_order": "ferromagnetic, undecided", "vCPU_hours": 6.8, "longest_run": "Our DFT code, HSE06 relaxation (10 atoms, 128 k-points, spin-polarised, 7 steps): 7.0 min on 16 vCPUs (Intel Xeon)"}, {"method": "HSEsol", "program": "our DFT code", "values": {"volume": 12.54, "a": 3.973}, "magnetic_order": "ferromagnetic, undecided", "vCPU_hours": 8.7, "longest_run": "Our DFT code, HSEsol relaxation (10 atoms, 128 k-points, spin-polarised, 5 steps): 8.6 min on 16 vCPUs (AMD EPYC)"}, {"method": "PBE0", "program": "our DFT code", "values": {"volume": 12.87, "a": 4.007}, "magnetic_order": "ferromagnetic, undecided", "vCPU_hours": 13, "longest_run": "Our DFT code, PBE0 relaxation (10 atoms, 128 k-points, spin-polarised, 6 steps): 20 min on 16 vCPUs (AMD EPYC)"}, {"method": "r²SCAN0", "program": "our DFT code", "values": {"volume": 12.81, "a": 4.001}, "magnetic_order": "ferromagnetic, undecided", "vCPU_hours": 12, "longest_run": "Our DFT code, r²SCAN0 relaxation (10 atoms, 128 k-points, spin-polarised, 9 steps): 20 min on 16 vCPUs (AMD EPYC)"}, {"method": "r²SCANh", "program": "our DFT code", "values": {"volume": 12.94, "a": 4.015}, "magnetic_order": "ferromagnetic, undecided", "vCPU_hours": 7.8, "longest_run": "Our DFT code, r²SCANh relaxation (10 atoms, 128 k-points, spin-polarised, 4 steps): 6.3 min on 16 vCPUs (Intel Xeon)"}]}, "without_a_value": [{"methods": ["HSE06+D3 in our DFT code"], "why": "It gave no result. The electrons did not reach self-consistency."}, {"methods": ["vdW-DF2 in VASP"], "why": "It gave no result. The electrons settled in another state when the bands were calculated."}, {"methods": ["OFR2 in VASP"], "why": "Our set-up doesn't run it."}]}